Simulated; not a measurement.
{"formula": "Pt5Al3", "space_group": "Cmmm", "property": "relaxed structure and formation energy", "method": {"name": "r²SCAN", "program": "our DFT code", "known_error": "On alloys and other crystals with few anions or none in our tests, it missed measured formation enthalpies by 0.05 eV per atom and volumes by 1.5% on average. Its competing phases and elements may have used any of our builds. Put on one zero, their energies agreed within 0.13 meV per atom in nine of ten, but about one magnetic run in fifty ended in another state."}, "notes": ["A learned potential took the relaxation's first steps, and DFT finished it. No distortion of lower symmetry was looked for, except any that an order of spins or orbitals brings, so the crystal may be unstable against one.", "The values with spin–orbit coupling rest on a further run, with no atom moved. All the others leave it out. In our tests on six compounds, our DFT code and VASP differed by 0.01 eV per atom on average in the coupling's effect on the formation energy.", "The hull is built from a list of measured and predicted phases of these elements, in the same method. Most of those were relaxed by a learned potential and then loosely by DFT, which in a few left the potential's cell as it was.", "In our tests the cohesive energies of 22 transition metals missed by 0.4 eV per atom on average, and a compound carries its elements' errors in proportion.", "The states at the Fermi level are averaged over about 0.1 eV.", "A label such as Pt1 counts that element's sites, in the structure's order.", "The formation energy is relative to fcc Pt and fcc Al."], "values": {"formation_energy_eV_per_atom": -0.954, "energy_above_hull_meV_per_atom": 6, "cohesive_energy_eV_per_atom": 5.85, "band_gap_eV": 0.0, "states_at_fermi_level_per_eV_per_atom": 0.29, "unenhanced_sommerfeld_coefficient_mJ_per_K2_per_mol_of_atoms": 0.69, "density_g_per_cm3": 15.07, "volume_Å3_per_atom": 14.55, "magnetic_order": "none", "formation_energy_with_spin_orbit_eV_per_atom": -0.919, "band_gap_with_spin_orbit_eV": 0.0, "states_at_fermi_level_with_spin_orbit_per_eV_per_atom": 0.32, "dimensions_of_bonding": 3, "is_polar": false, "nearest_neighbours_Å": {"Pt–Al": 2.5, "Pt–Pt": 2.72}, "neighbours": {"Pt1": "4 Al at 2.62 Å and 8 Pt (4 at 2.72 and 4 at 2.93 Å) [cuboctahedron]", "Pt2": "6 Pt (2 at 2.72 and 4 at 2.83 Å) and 6 Al at 2.72 Å [cuboctahedron]", "Pt3": "6 Al (2 at 2.50, 2 at 2.73 and 2 at 2.76 Å) and 6 Pt (4 at 2.83 and 2 at 2.93 Å)", "Al1": "8 Pt (4 at 2.50 and 4 at 2.72 Å) and 4 Al at 3.00 Å [distorted cuboctahedron]", "Al2": "10 Pt at 2.62 to 2.76 Å and 2 Al at 3.00 Å"}, "lowest_mixture_of_other_formulas": [{"formula": "Pt2Al", "space_group": "Pmma", "share_of_atoms": 0.75, "formation_energy_eV_per_atom": -0.906, "structure_is_from": "the Materials Project"}, {"formula": "PtAl", "space_group": "P2_13", "share_of_atoms": 0.25, "formation_energy_eV_per_atom": -1.11, "structure_is_from": "the Materials Project"}], "energy_above_that_mixture_meV_per_atom": 3}, "measured": ["Measured on Pt5Al3 (Pbam): density 15.342 g/cm³ (X-ray).", "Measured on Al3Pt5 (Pbam): formation enthalpy -704 kJ/mol (quoted from the de Boer and Pretorius compilations)."], "structure": {"cell": {"a": 7.384, "b": 7.969, "c": 3.958}, "sites": [["Pt", "2a", 0, 0, 0], ["Pt", "4e", 0.25, 0.25, 0], ["Pt", "4h", 0.2924, 0, 0.5], ["Al", "2b", 0.5, 0, 0], ["Al", "4j", 0, 0.2163, 0.5]], "relaxed_in": "r²SCAN", "before_relaxation": {"source": "a calculated one from the Alexandria database", "space_group": "Cmmm", "cell": {"a": 7.426, "b": 8.03, "c": 3.996}, "sites": [["Pt", "2a", 0, 0, 0], ["Pt", "4e", 0.25, 0.25, 0], ["Pt", "4h", 0.2931, 0, 0.5], ["Al", "2b", 0.5, 0, 0], ["Al", "4j", 0, 0.2155, 0.5]]}}, "notes_on_the_results": {"notes": ["The crystal lies 6 meV per atom above another structure of this formula, one from the Materials Project in space group Pbam. That structure has a formation energy of −0.960 eV per atom and 14.5 Å³ per atom, and is listed with 16 atoms in its primitive cell. On its own mesh of k-points, that structure's gap is zero in r²SCAN. The Materials Project or the COD lists a sample in that space group.", "The relaxed crystal is itself among the listed phases, one built by analogy with a form of Pt₅Ga₃.", "No lower state came from starting with parallel spins."]}, "run_times": {"relaxation_and_ground_state": ["The learned potential PET-MAD, first guess at the structure, which DFT may not use (8 atoms): 11 s on 4 vCPUs (AMD EPYC).", "Our DFT code, r²SCAN single point, 5 runs (8 atoms): from 9 s (300 k-points, light settings) to 19 s (800 k-points) on 4 vCPUs (Intel Xeon), summing to 65 s.", "Our DFT code, r²SCAN relaxation (8 atoms, 300 k-points, 6 steps): 6 s on 16 vCPUs (AMD EPYC).", "Our DFT code, r²SCAN single point with band energies (8 atoms, 360 k-points, bands at 283 k-points): 4 s on 16 vCPUs (AMD EPYC).", "Our DFT code, r²SCAN single point with density of states (8 atoms, 192 k-points, 1,536-point k-mesh for the density of states): 5 s on 16 vCPUs (AMD EPYC).", "Our DFT code, r²SCAN+SOC single point with density of states (8 atoms, 192 k-points, 1,536-point k-mesh for the density of states): 15 s on 16 vCPUs (AMD EPYC).", "Together these used 13 vCPU-minutes."]}}